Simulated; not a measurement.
{"formula": "Cs2PSe5", "space_group": "P-1", "property": "relaxed structure and formation energy", "method": {"name": "r²SCAN+rVV10", "program": "dft", "known_error": "On compounds with a large volume per atom in our tests, it missed measured formation enthalpies by 0.06 eV per atom and volumes by 1.7% on average. Its competing phases and elements may have used one too. Put on one zero, their energies agreed within 0.13 meV per atom in nine of ten, but about one magnetic run in fifty ended in another state."}, "notes": ["A learned potential took the relaxation's first steps, and DFT finished it. No distortion of lower symmetry was looked for, except any that an order of spins or orbitals brings, so the crystal may be unstable against one.", "The hull is built from a list of measured and predicted phases of these elements, in the same method. Most of those were relaxed by a learned potential and then loosely by DFT, which in a few left the potential's cell as it was.", "A label such as Cs1 counts that element's sites, in the structure's order.", "The formation energy is relative to bcc Cs, black P (measured enthalpies usually start from red P or else from white P, which lies higher) and trigonal Se.", "Our list of phases has no other structure of this formula, so none was compared.", "The gap in r²SCAN+rVV10 is typically 20 to 30% too narrow, by our tests."], "structure": {"cell": {"a": 7.371, "b": 7.434, "c": 10.161, "alpha": 85.92, "beta": 88.45, "gamma": 86.04}, "sites": [["Cs", "2i", 0.1954, 0.3562, 0.361], ["Cs", "2i", 0.2176, 0.7789, 0.9676], ["P", "2i", 0.2514, 0.2886, 0.7799], ["Se", "2i", 0.0198, 0.1648, 0.7061], ["Se", "2i", 0.2708, 0.276, 0.9956], ["Se", "2i", 0.3069, 0.5421, 0.6732], ["Se", "2i", 0.4006, 0.8936, 0.4586], ["Se", "2i", 0.4897, 0.908, 0.2383]], "relaxed_in": "r²SCAN+rVV10", "before_relaxation": {"source": "a calculated one from the Materials Project", "space_group": "P-1", "cell": {"a": 7.497, "b": 7.624, "c": 10.346, "alpha": 85.55, "beta": 87.86, "gamma": 85.27}, "sites": [["Cs", "2i", 0.1995, 0.3583, 0.3647], ["Cs", "2i", 0.2217, 0.7778, 0.9688], ["P", "2i", 0.2492, 0.2903, 0.779], ["Se", "2i", 0.021, 0.1738, 0.7091], ["Se", "2i", 0.2692, 0.2732, 0.9905], ["Se", "2i", 0.3022, 0.5393, 0.6759], ["Se", "2i", 0.4055, 0.8953, 0.4587], ["Se", "2i", 0.4956, 0.9055, 0.2419]]}}, "values": {"formation_energy_eV_per_atom": -0.784, "energy_above_hull_meV_per_atom": 1, "cohesive_energy_eV_per_atom": 3.11, "band_gap_eV": 1.72, "gap_is_direct": false, "least_direct_gap_eV": 1.85, "density_g_per_cm3": 4.15, "volume_Å3_per_atom": 34.62, "magnetic_order": "none", "dimensions_of_bonding": 3, "is_polar": false, "nearest_neighbours_Å": {"P–Se": 2.17, "Se–Se": 2.31, "Cs–Se": 3.6}, "neighbours": {"Cs1": "10 Se at 3.68 to 4.39 Å [1 more Se at 4.55 Å]", "Cs2": "9 Se at 3.60 to 3.99 Å", "P": "4 Se (2 at 2.17, 1 at 2.19 and 1 at 2.33 Å)", "Se1": "1 P at 2.17 Å and 5 Cs at 3.74 to 4.39 Å", "Se2": "1 P at 2.19 Å and 5 Cs at 3.66 to 3.82 Å", "Se3": "1 P at 2.17 Å and 4 Cs at 3.60 to 3.80 Å", "Se4": "2 Se at 2.31 and 2.44 Å (100° apart) and 2 Cs at 3.74 and 3.84 Å", "Se5": "1 Se at 2.31 Å, 1 P at 2.33 Å (Se–Se–P 107°) and 3 Cs (1 at 3.67, 1 at 3.77 and 1 at 4.10 Å)"}, "shortest_distances_of_other_pairs_Å": {"Cs–P": 4.14}, "lowest_mixture_of_other_formulas": [{"formula": "Cs4P2Se9", "space_group": "C2/c", "share_of_atoms": 0.938, "formation_energy_eV_per_atom": -0.837, "structure_is_from": "the Materials Project"}, {"formula": "Se", "share_of_atoms": 0.062}], "energy_above_that_mixture_meV_per_atom": 1}, "notes_on_the_results": {"notes": ["The relaxed crystal is itself among the listed phases, one from the Materials Project, and the Materials Project or the COD lists a sample in its space group.", "No moments survive from a start with parallel spins.", "The band gap is indirect, from a point near k = (0.26, −0.03, 0.47) to the zone-boundary point k = (0, 0.5, 0.5). The least direct gap lies at the zone-boundary point k = (0, 0.5, 0.5). Here k is in the reciprocal axes of the conventional cell."]}, "run_times": {"relaxation_and_ground_state": ["r²SCAN+rVV10 single point, 2 runs (16 atoms): 34 s (18 k-points, spin-polarised) and 57 s (75 k-points) on 4 vCPUs (Intel Xeon 6975P-C).", "r²SCAN+rVV10 relaxation (16 atoms, 18 k-points, 11 steps): 67 s on 4 vCPUs (Intel Xeon 6975P-C).", "r²SCAN+rVV10 single point with band energies, 3 runs (16 atoms, 18 k-points): from 18 s (bands at 15 k-points) to 36 s (bands at 74 k-points) on 4 vCPUs, summing to 77 s.", "Together these used 16 vCPU-minutes."]}}